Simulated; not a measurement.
{"material": "amorphous SiO₂/largely crystalline HfO₂ with an oxide layer of 75% Sc and 25% Zr", "family": "dipole layers between amorphous silica and largely crystalline hafnia", "design": {"dopant": "Sc", "codopant": "Zr", "share": 25}, "added_cations_1e14_per_cm2": {"Sc": 5.44, "Zr": 1.81}, "method": "Learned potentials made this structure. NEP89 quenched the two films, and PET-MAD relaxed them, and then, with every mass set to 25 u, melted the middle of the stack at 5000 K, held it at 3200 K for 4.5 ps, cooled it to 1400 K in 9 ps and then to 100 K, and relaxed it. r²SCAN at 500 eV (PAW, Γ point, dipole correction) then relaxed it for up to 12 steps, towards 0.12 eV/Å. Atoms tagged 0 stayed where the potentials put them, and those tagged 2 moved as one body. The undoped stacks' and crystalline oxides' values were calculated beforehand in the DFT code, with the same PAW files. A threshold shift is the vacuum step of a blank, which is the same stack with a layer of HfO₂, less this stack's.", "check_against_measurements": "This method missed its check: for six elements, differences between mean shifts were 0.32 V off, where 0.25 was allowed and predicting no change gives 0.44. That supports a large change's direction, and not its size. The other quantities are unchecked. Measured with Sc alone, in other stacks: −0.05 V for a whole film of its oxide, with fixed charge taken out (Adachi et al., ECS Transactions 11(4), 157, 2007). No measured shift was compared for Zr.", "limits": "There is no silicon channel, gate metal or fixed charge, and the layer was put at the interface by hand. The potentials have no explicit long-range electrostatics. PET-MAD's energies favour large dipoles more than r²SCAN's do, so it probably exaggerates differences between layers. The slab's free faces can set its gap. The melt's height is fixed by an assumed volume for each oxide, which the added thickness mostly repeats.", "note": "This is one small glass. Its step scatters from glass to glass by 0.6 to 1.2 V, depending on the layer, so only the mean of many is a prediction. A state's shares are as the DFT code divides it among the atoms, and another division would give other shares.", "zero_of_the_shifts": "The blank only adds HfO₂ to HfO₂, which should shift nothing, yet its vacuum step lies 0.26 ± 0.05 V from that of the stack with no layer, for an unknown cause. So the zero of these shifts is unsure by about that much, and those from the blank were mostly more negative than the measured ones. This layer's mean shift is negative from the blank and positive from the stack with no layer, so the calculation doesn't show which way it moves a threshold.", "threshold_shift_of_all_cells_V": {"mean": -0.124, "standard_error": 0.065, "cells": 127, "mean_from_the_stack_with_no_layer": 0.14}, "r2SCAN": {"vacuum_step_hafnia_less_silica_eV": -1.806, "slab_gap_eV": 3.792, "highest_filled_state_shares": {"Si": 0.02, "O": 0.95, "Hf": 0.0, "Sc": 0.03, "Zr": 0.0}, "lowest_empty_state_shares": {"Si": 0.0, "O": 0.39, "Hf": 0.61, "Sc": 0.0, "Zr": 0.0}, "threshold_shift_V": 0.565, "largest_force_left_eV_per_angstrom": 0.191, "dopants": {"Sc": {"effective_coordination_number": 4.57, "oxygen_bond_angstrom": 2.082, "share_of_its_oxygens_on_Si": 0.42, "share_of_its_oxygens_on_Hf": 0.71}, "Zr": {"effective_coordination_number": 4.57, "oxygen_bond_angstrom": 2.03, "share_of_its_oxygens_on_Si": 0.44, "share_of_its_oxygens_on_Hf": 0.56}}, "Si_O_Si_bridges": 41, "oxygens_on_one_Si": 14, "O_O_bonds": 0}, "structure_from_the_learned_potentials": {"cell_angstrom": [10.5, 10.5, 29.0], "elements": "Si Si O O O O Si Si O Si Si Si O O Si O O O O O Si Si Si O Si Si O O Si Si O Si O O O O O Si Si O O O O O O O O O O O Si O Si O O O Si O O O Si O O O O O O O O Si Si O O O O O Hf Hf Hf O O O Hf O O O O O Hf O Hf O Hf O O O O Hf O O Hf O Hf Hf Hf O O Hf Hf O Hf O O O O O Hf O O O O O Hf Hf Hf O Hf O Hf O O O O O O Hf O O O O O Hf O Hf O O O O O O O O Sc Sc Sc O Zr Sc O Sc Sc O O Zr O", "tags": "111011101000100000101010100111110001000011100110010010100101111001100101112111111212122221212121122212221112112222121112212121122211112222221121111111111111111111111", "positions_angstrom": [[3.601, 0.206, 12.521], [8.143, 1.07, 9.411], [1.893, 5.726, 9.735], [2.651, 1.291, 7.38], [3.006, 0.318, 14.038], [8.113, 1.394, 12.912], [4.316, 7.998, 12.247], [8.625, 1.405, 6.271], [9.015, 9.392, 12.447], [2.862, 2.906, 7.311], [1.826, 6.92, 8.664], [10.411, 3.842, 6.221], [5.485, 6.804, 12.213], [6.499, 3.457, 7.544], [7.624, 4.631, 7.588], [4.256, 3.054, 6.389], [7.015, 5.874, 6.764], [8.949, 10.359, 5.848], [4.791, 9.555, 12.513], [7.37, 8.236, 5.723], [7.905, 0.204, 15.497], [3.783, 0.12, 7.418], [2.969, 4.569, 10.011], [3.461, 9.398, 6.387], [9.275, 0.501, 12.212], [7.291, 8.768, 8.929], [8.755, 1.414, 7.914], [7.526, 9.429, 16.476], [9.193, 4.642, 13.084], [7.878, 3.98, 10.489], [7.888, 1.792, 16.06], [5.283, 5.249, 11.711], [2.096, 7.242, 5.518], [6.136, 8.044, 8.039], [7.091, 1.838, 5.785], [2.374, 3.003, 13.728], [9.135, 4.276, 7.134], [0.604, 6.722, 6.005], [6.324, 7.329, 6.575], [3.176, 3.6, 8.769], [2.516, 3.65, 11.253], [0.208, 0.849, 12.912], [7.514, 2.468, 9.997], [7.843, 4.937, 9.152], [9.776, 2.42, 5.639], [7.462, 8.029, 10.35], [1.635, 8.391, 9.397], [1.421, 3.504, 6.804], [3.222, 7.095, 7.84], [9.054, 6.25, 12.844], [3.409, 7.758, 6.362], [8.639, 8.682, 7.97], [1.399, 3.828, 14.77], [4.869, 7.239, 5.853], [3.777, 8.012, 10.721], [10.0, 7.893, 5.74], [8.78, 8.806, 6.321], [2.614, 10.259, 11.273], [7.026, 10.352, 9.177], [6.697, 4.586, 11.44], [3.388, 3.148, 12.509], [4.533, 4.298, 12.835], [9.159, 4.036, 11.509], [5.224, 0.85, 7.193], [3.758, 9.966, 8.879], [7.954, 4.052, 13.933], [4.396, 5.236, 10.373], [0.204, 5.249, 5.384], [0.657, 6.54, 7.622], [2.907, 9.207, 10.041], [5.748, 2.313, 6.672], [9.235, 0.66, 10.549], [1.195, 2.541, 15.843], [5.765, 0.662, 17.765], [7.688, 2.477, 23.61], [8.209, 1.001, 18.635], [7.254, 5.894, 18.309], [4.525, 4.148, 19.441], [4.444, 7.679, 19.425], [5.831, 7.801, 18.015], [3.263, 2.42, 19.591], [2.438, 5.982, 23.604], [9.817, 7.716, 19.523], [10.13, 2.48, 23.553], [0.792, 9.482, 19.909], [7.69, 5.976, 23.605], [2.432, 9.481, 23.608], [10.084, 7.733, 21.596], [8.835, 7.729, 23.183], [8.288, 3.901, 18.401], [6.248, 9.477, 22.083], [7.232, 6.143, 16.357], [8.836, 0.726, 23.185], [0.673, 4.243, 17.949], [7.361, 4.224, 21.794], [5.919, 5.914, 19.907], [1.542, 9.504, 15.928], [3.582, 0.728, 23.183], [4.834, 0.727, 21.598], [7.363, 0.725, 21.797], [1.794, 2.464, 17.986], [4.835, 7.726, 21.596], [3.582, 7.73, 23.18], [3.584, 4.229, 23.185], [9.946, 0.587, 19.554], [5.887, 9.548, 19.982], [9.474, 10.315, 15.192], [0.998, 5.982, 22.077], [7.25, 9.488, 18.509], [5.774, 4.223, 17.785], [6.248, 5.976, 22.082], [7.362, 7.728, 21.795], [4.834, 4.227, 21.6], [10.086, 0.728, 21.597], [0.632, 0.707, 17.948], [10.131, 5.981, 23.55], [6.996, 2.432, 17.804], [5.144, 2.635, 15.428], [0.749, 6.035, 19.859], [2.112, 7.732, 21.789], [2.113, 0.731, 21.792], [3.431, 9.486, 19.443], [6.247, 2.474, 22.083], [2.857, 7.588, 15.311], [0.996, 9.482, 22.078], [5.909, 2.456, 19.788], [4.49, 0.763, 19.378], [10.126, 9.482, 23.552], [0.999, 2.48, 22.08], [2.437, 2.481, 23.609], [4.408, 9.004, 15.734], [6.976, 8.025, 14.03], [8.743, 9.442, 19.905], [0.372, 8.057, 17.829], [4.873, 9.477, 23.551], [8.835, 4.225, 23.18], [4.879, 2.477, 23.557], [4.881, 5.981, 23.556], [7.684, 9.477, 23.616], [2.113, 4.23, 21.794], [3.425, 5.908, 19.573], [9.943, 4.357, 19.502], [10.085, 4.226, 21.595], [1.935, 9.511, 18.0], [2.358, 4.947, 15.444], [3.224, 7.628, 13.361], [0.084, 4.279, 13.929], [6.458, 0.352, 14.712], [0.44, 2.469, 19.849], [3.171, 0.816, 17.537], [2.933, 7.628, 17.674], [4.54, 6.362, 15.597], [1.989, 5.842, 18.144], [6.936, 2.422, 14.123], [4.618, 0.498, 15.695], [8.296, 7.721, 18.197], [7.938, 7.795, 12.315], [0.985, 0.704, 14.662], [3.223, 4.091, 17.738], [4.343, 4.385, 16.013], [10.238, 8.416, 15.931], [4.16, 1.734, 12.228], [0.898, 7.138, 15.228], [6.134, 7.689, 15.745], [8.739, 5.956, 19.785]]}, "structure_after_r2SCAN": {"cell_angstrom": [10.5, 10.5, 29.0], "elements": "Si Si O O O O Si Si O Si Si Si O O Si O O O O O Si Si Si O Si Si O O Si Si O Si O O O O O Si Si O O O O O O O O O O O Si O Si O O O Si O O O Si O O O O O O O O Si Si O O O O O Hf Hf Hf O O O Hf O O O O O Hf O Hf O Hf O O O O Hf O O Hf O Hf Hf Hf O O Hf Hf O Hf O O O O O Hf O O O O O Hf Hf Hf O Hf O Hf O O O O O O Hf O O O O O Hf O Hf O O O O O O O O Sc Sc Sc O Zr Sc O Sc Sc O O Zr O", "tags": "111011101000100000101010100111110001000011100110010010100101111001100101112111111212122221212121122212221112112222121112212121122211112222221121111111111111111111111", "positions_angstrom": [[3.47, 0.114, 12.47], [8.124, 1.062, 9.384], [1.933, 5.726, 9.749], [2.651, 1.291, 7.38], [2.817, 0.238, 13.953], [8.066, 1.067, 12.791], [4.202, 7.89, 12.131], [8.625, 1.405, 6.271], [9.213, 9.181, 12.204], [2.862, 2.906, 7.311], [1.826, 6.92, 8.664], [10.411, 3.842, 6.221], [5.424, 6.753, 12.257], [6.499, 3.457, 7.544], [7.624, 4.631, 7.588], [4.256, 3.054, 6.389], [7.015, 5.874, 6.764], [8.949, 10.359, 5.848], [4.622, 9.434, 12.51], [7.37, 8.236, 5.723], [7.681, -0.126, 15.147], [3.783, 0.12, 7.418], [2.996, 4.555, 10.03], [3.461, 9.398, 6.387], [9.312, 0.319, 12.073], [7.291, 8.768, 8.929], [8.755, 1.414, 7.914], [7.232, 9.147, 16.146], [9.282, 4.418, 12.855], [7.882, 3.922, 10.417], [7.783, 1.44, 15.748], [5.375, 5.213, 11.686], [2.096, 7.242, 5.518], [6.136, 8.044, 8.039], [7.091, 1.838, 5.785], [2.762, 3.241, 13.948], [9.135, 4.276, 7.134], [0.604, 6.722, 6.005], [6.324, 7.329, 6.575], [3.176, 3.6, 8.769], [2.582, 3.667, 11.332], [0.197, 0.757, 12.801], [7.417, 2.43, 9.964], [7.843, 4.937, 9.152], [9.776, 2.42, 5.639], [7.413, 7.974, 10.313], [1.594, 8.384, 9.368], [1.421, 3.504, 6.804], [3.222, 7.095, 7.84], [9.171, 6.018, 12.612], [3.409, 7.758, 6.362], [8.639, 8.682, 7.97], [1.319, 3.69, 14.665], [4.869, 7.239, 5.853], [3.821, 7.977, 10.57], [10.0, 7.893, 5.74], [8.78, 8.806, 6.321], [2.528, 10.197, 11.204], [7.026, 10.352, 9.177], [6.843, 4.696, 11.411], [3.513, 3.113, 12.522], [4.792, 4.108, 12.755], [9.23, 3.816, 11.305], [5.224, 0.85, 7.193], [3.758, 9.966, 8.879], [8.096, 3.78, 13.74], [4.451, 5.179, 10.377], [0.204, 5.249, 5.384], [0.657, 6.54, 7.622], [2.888, 9.173, 9.978], [5.748, 2.313, 6.672], [9.262, 0.638, 10.452], [1.04, 2.3, 15.524], [5.369, 0.25, 17.367], [7.184, 2.084, 23.18], [7.746, 0.654, 18.261], [6.83, 5.523, 17.946], [4.071, 3.761, 19.061], [4.03, 7.28, 18.968], [5.442, 7.402, 17.56], [2.803, 2.015, 19.28], [1.934, 5.589, 23.173], [9.402, 7.321, 19.069], [9.626, 2.087, 23.122], [0.331, 9.079, 19.456], [7.186, 5.583, 23.175], [1.928, 9.088, 23.177], [9.58, 7.34, 21.166], [8.331, 7.336, 22.752], [7.845, 3.536, 17.963], [5.744, 9.084, 21.652], [6.86, 5.683, 15.97], [8.332, 0.333, 22.754], [0.282, 3.825, 17.575], [6.857, 3.83, 21.363], [5.464, 5.587, 19.529], [1.282, 9.084, 15.574], [3.078, 0.335, 22.752], [4.33, 0.334, 21.168], [6.859, 0.332, 21.366], [1.429, 2.068, 17.687], [4.331, 7.333, 21.166], [3.078, 7.337, 22.749], [3.08, 3.836, 22.754], [9.486, 0.222, 19.096], [5.426, 9.146, 19.557], [9.255, 9.964, 14.882], [0.494, 5.589, 21.646], [6.844, 9.146, 18.123], [5.349, 3.998, 17.48], [5.744, 5.583, 21.651], [6.858, 7.335, 21.364], [4.33, 3.834, 21.169], [9.582, 0.335, 21.167], [0.218, 0.326, 17.487], [9.627, 5.588, 23.12], [6.521, 2.11, 17.288], [5.301, 2.394, 15.48], [0.293, 5.64, 19.433], [1.608, 7.339, 21.358], [1.609, 0.338, 21.361], [2.988, 9.074, 19.065], [5.743, 2.081, 21.652], [2.514, 7.23, 14.981], [0.492, 9.088, 21.647], [5.437, 2.074, 19.333], [4.053, 0.363, 18.972], [9.622, 9.088, 23.122], [0.495, 2.087, 21.649], [1.933, 2.088, 23.178], [4.205, 8.624, 15.352], [7.297, 7.772, 13.967], [8.328, 9.061, 19.484], [-0.002, 7.566, 17.352], [4.369, 9.084, 23.12], [8.331, 3.832, 22.75], [4.375, 2.084, 23.126], [4.377, 5.588, 23.126], [7.18, 9.084, 23.185], [1.609, 3.837, 21.363], [2.979, 5.518, 19.118], [9.49, 3.961, 19.069], [9.581, 3.833, 21.164], [1.51, 9.097, 17.631], [1.894, 4.957, 15.533], [2.993, 7.41, 13.053], [0.217, 4.02, 13.56], [6.238, 0.109, 14.384], [-0.012, 2.069, 19.449], [2.776, 0.414, 17.212], [2.59, 7.261, 17.254], [4.274, 5.998, 15.144], [1.566, 5.441, 17.668], [6.954, 2.217, 13.929], [4.432, 0.062, 15.416], [7.872, 7.347, 17.79], [8.089, 7.603, 12.171], [0.735, 0.385, 14.597], [2.878, 3.591, 17.346], [4.14, 4.091, 15.729], [9.867, 8.002, 15.413], [4.094, 1.629, 12.234], [0.577, 6.923, 14.536], [5.914, 7.294, 15.37], [8.304, 5.571, 19.384]]}, "run_times": ["melt and quench of 2 cells with the learned potential PET-MAD, 64 runs (165 atoms): 1,986 to 4,777 s each on 4 vCPUs (AMD EPYC, Intel Xeon).", "r²SCAN relaxation, 128 runs (165 atoms): 116 to 967 s each on 16 vCPUs (AMD EPYC, Intel Xeon).", "HSE06 single point, 4 runs (165 atoms): 430 to 681 s each on 16 vCPUs (AMD EPYC)."]}